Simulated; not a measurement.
{"fragment": "Ni(acac)", "formula": "NiC5H7O2", "abbreviations": {"acac": "acetylacetonate, C5H7O2"}, "face": "NiAl(110)", "about": "Part of a network of reactions for the thermal atomic layer deposition of NiAl on itself. The slab was cut from the crystal at rev-vdW-DF2's lattice (a = 2.881 Å), and is 6.2 Å thick, with its lowest 50% of atoms held and Al and Ni outermost. In rev-vdW-DF2 it had the lowest surface energy of 8 endings of 5 low-index faces that aren't polar, each in its smallest cell, at chemical potentials midway between those of the film's equilibria with its two neighbouring solids. In rev-vdW-DF2's tests of this slab with Cl, CO and an adatom, a finer k-mesh than the energies' moved an energy of adsorption by up to 0.02 eV (1.2%), a wider cell (where the site was the same) by 0.01 eV (1.1%), and more held layers by 0.04 eV (2.9%), where the percentages are of those energies' mean size.", "method": "Plane-wave PAW DFT. rev-vdW-DF2 made the structures and vibrations, from starts that learned potentials proposed, and r²SCAN+rVV10, optB88-vdW and RPBE are single points on those structures. optB88-vdW is close kin to rev-vdW-DF2, so their agreement shows little, and RPBE has no dispersion, so it binds large fragments too weakly. A star marks what is adsorbed. Each fragment is alone in its cell on a clean face, where a film that grows is crowded and rough. Energies are electronic, with no zero-point energy unless they say so. The slab is Al32Ni32, with its lowest 32 atoms held, in a cell of 0.94 nm² by 25 Å, with a dipole correction. Its k-mesh is 2×2 shifted for structures and 3×3 for energies, which are extrapolated from a Gaussian smearing of 0.2 eV. Each energy had a search for lower electronic states. rev-vdW-DF2's also tested for a magnet, and the other methods have spin only where it found one. Free molecules and solids were relaxed in rev-vdW-DF2 too, in cells and meshes of their own, and each method has one cutoff for them and the slab. Atoms count as bonded within 1.22 times the sum of their covalent radii plus 0.1 Å, and hollows of different stacking aren't told apart. Wavenumbers are with the slab held still, so by the reduced mass the stretch of a bond to one of its atoms is too low, by up to about half where that atom is much the lighter.", "search": "The learned potential PET-MAD relaxed 112 starts, which were made by docking it at random sites. It then tried 96 changes to the lowest. Another learned potential relaxed 144 more starts. DFT relaxed 5 of the proposed structures.", "known_errors": ["Against 9 binding energies of H, O and small molecules on Ru, Rh and Ir, derived from measurements, the mean absolute error was 0.33 eV (29% of the mean size) in rev-vdW-DF2, 0.49 (43%) in r²SCAN+rVV10, 0.33 (29%) in optB88-vdW and 0.29 (25%) in RPBE. In rev-vdW-DF2, all of them were too strong. RPBE's error is mostly that of NH₃ and two alkanes, which it binds too weakly or not at all. In rev-vdW-DF2, 7 differences between them of over 0.2 eV (0.61 on average) were 25% off, and 100% had the right sign. So rev-vdW-DF2 missed our pass mark (0.2 eV and 25%, with differences under 50% off and 85% right in sign). Trends between faces are barely tested. No measured case had a halogen, a precursor or a large ligand, or was on Mo or a compound.", "In all 26 whole reactions that were checked against tabulated enthalpies (of metal halides, carbonyls and RuO₄), all four methods put the way from the gaseous precursor to the film too far uphill, by a mean 1.6 to 1.9 eV a molecule (47% to 57% of the mean size). Their spread doesn't show this error, and how it's shared among the steps is unknown.", "A random 75 early fragments were searched again, about three times as hard and from another seed. In rev-vdW-DF2 that found a state over 0.1 eV lower (3% of a mean formation energy) in 6 of them, by at most 0.8 eV. The larger ones among them had had about 50 to 65 starts on PET-MAD, where later ones have 112."], "first_starts_that_became_something_else_on_PET-MAD": {"Ni* + acac*": 5}, "formation_energy_eV": {"reaction": "Ni(solid) + 5 CH4(g) + 2 H2O(g) → Ni(acac)* + 8.5 H2(g)", "rev-vdW-DF2": 4.71, "r²SCAN+rVV10": 5.19, "optB88-vdW": 4.41, "RPBE": 6.22, "range": "1.81 eV, 35% of their mean size (0.78 eV without RPBE)", "signs": "agree"}, "in_rev-vdW-DF2": {"bonded": "Ni to 2 Al and 2 Ni; O to 1 Al", "bonds_to_the_slab_Å": {"Ni1–Al(s)": [2.36, 2.64], "Ni1–Ni(s)": [2.38, 2.38], "O15–Al(s)": [1.9]}, "own_bonds_Å": {"C2–C6": 1.51, "Ni1–O7": 1.89, "C6–O7": 1.27, "C6–C8": 1.42, "C8–C10": 1.39, "C10–C11": 1.49, "Ni1–O15": 2.04, "C10–O15": 1.31}, "bader_charge_e": -0.88, "bader_charges_e": {"Ni1": -0.08, "C2": 0.02, "C6": 0.79, "O7": -1.11, "C8": -0.04, "C10": 0.67, "C11": 0.01, "O15": -1.31}, "work_function_eV": {"clean": 4.89, "with_it": 3.71}, "d_band_centre_of_the_bonded_atoms_when_clean_eV": -1.53, "moment_of_the_cell_μB": 0.49, "largest_move_of_a_slab_atom_Å": 0.23, "poses_and_their_eV_above_it_on_the_structures_mesh": [["Ni to 2 Al and 2 Ni; O to 1 Al", 0.0], ["Ni to 1 Al and 2 Ni; O to 1 Al", 0.19]], "structure_Å": "Ni1 0.00 0.00 1.58; C2 -0.43 0.34 5.73; H3 -1.47 -0.01 5.79; H4 -0.46 1.44 5.77; H5 0.13 -0.04 6.59; C6 0.16 -0.09 4.41; O7 -0.46 0.34 3.38; C8 1.32 -0.92 4.42; H9 1.71 -1.19 5.40; C10 2.00 -1.41 3.32; C11 3.21 -2.27 3.46; H12 3.04 -3.24 2.95; H13 3.47 -2.45 4.51; H14 4.06 -1.80 2.94; O15 1.61 -1.14 2.10; Al(s) 1.85 -1.31 0.22; Al(s) -1.49 1.05 0.08; Ni(s) -0.71 -1.44 -0.18; Ni(s) 1.12 1.15 -0.18"}, "run_times": ["a search for a fragment's poses with the learned potential PET-MAD (79 atoms): 766 s on 16 vCPUs (AMD EPYC).", "relaxations with a learned potential, and not DFT (79 atoms): 34 s on one shared H100.", "rev-vdW-DF2 relaxation of a slab, 6 runs (64 to 79 atoms): 23 to 405 s each on 16 vCPUs (AMD EPYC).", "rev-vdW-DF2 single point on a slab, with a search for lower electronic states, 3 runs (64 to 79 atoms): 12 to 225 s each on 16 vCPUs (AMD EPYC).", "r²SCAN+rVV10 single point on a slab, with a search for lower electronic states, 2 runs (64 to 79 atoms): 68 to 245 s each on 16 vCPUs (AMD EPYC).", "optB88-vdW single point on a slab, with a search for lower electronic states, 2 runs (64 to 79 atoms): 25 to 166 s each on 16 vCPUs (AMD EPYC).", "RPBE single point on a slab, with a search for lower electronic states, 2 runs (64 to 79 atoms): 17 to 135 s each on 16 vCPUs (AMD EPYC).", "rev-vdW-DF2 force constants of an adsorbate by finite differences in the DFT code, 3 runs (79 atoms): 636 to 677 s each on 16 vCPUs (AMD EPYC)."]}